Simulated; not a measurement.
{"formula": "Rh5ZnGa4", "space_group": "P4/mmm", "property": "electric field gradients and quadrupole couplings", "method": {"name": "r²SCAN", "program": "dft", "known_error": "In our tests on 74 crystals, 83 quadrupole couplings of various elements lay typically 10% from the measured ones, and within 25% four times in five, though small ones can be far off."}, "notes": ["The gradients are for atoms at rest. Vzz is the tensor's principal value of largest size. A coupling is the size of eQVzz/h, for the isotope's tabulated quadrupole moment Q (Stone, IAEA, INDC(NDS)-0833, 2021). A site's number counts its element's sites in the structure's order."], "caution": "Some of these results are doubtful; see the notes after them.", "structure": {"cell": {"a": 2.997, "c": 14.986}, "sites": [["Rh", "1a", 0, 0, 0], ["Rh", "2g", 0, 0, 0.1992], ["Rh", "2g", 0, 0, 0.3972], ["Zn", "1d", 0.5, 0.5, 0.5], ["Ga", "2h", 0.5, 0.5, 0.101], ["Ga", "2h", 0.5, 0.5, 0.3037]], "relaxed_in": "r²SCAN", "starting_structure": "a calculated one from the Open Quantum Materials Database"}, "values": {"sites": {"Rh1": {"Vzz_1e21_V_per_m2": -1.0, "asymmetry": 0.0}, "Rh2": {"Vzz_1e21_V_per_m2": -0.94, "asymmetry": 0.0}, "Rh3": {"Vzz_1e21_V_per_m2": 0.81, "asymmetry": 0.0}, "Zn": {"Vzz_1e21_V_per_m2": 0.72, "asymmetry": 0.0, "isotope": "67Zn", "quadrupole_coupling_size_MHz": 2.12, "highest_NQR_line_MHz": 0.635}, "Ga1": {"Vzz_1e21_V_per_m2": 0.02}, "Ga2": {"Vzz_1e21_V_per_m2": -0.13, "asymmetry": 0.0, "Vzz_axis": "along c", "isotope": "69Ga", "quadrupole_coupling_size_MHz": 0.544, "highest_NQR_line_MHz": 0.272}}}, "ground_state": {"method": "r²SCAN", "program": "dft", "energy_above_hull_meV_per_atom": 15, "magnetic_order": "none"}, "notes_on_the_results": {"notes": ["At Ga1, a coarser mesh of k-points changes the gradient by 103%.", "By Löwdin's projections, Ga1's p orbital along the axis of Vzz holds 0.72 electrons, and the two across it 0.72 each on average; Ga2's p orbital along the axis of Vzz holds 0.79 electrons, and the two across it 0.73 each on average. These counts move charge from anions to cations, so they compare only between sites with like neighbours, and to about 0.03 electron. In our tests an imbalance of under 0.2 electron followed the gradient poorly.", "At Rh1, Rh2, Rh3 and Zn, a coarser mesh of k-points may change the gradient by up to a quarter, or by 0.04 × 10²¹ V/m² where it is small.", "At Ga1 the asymmetry comes out as 0.00, with Vzz along c, and 69Ga's coupling and highest NQR line as 0.09 and 0.045 MHz. Only Vzz is given as a value, and it shows only that the gradient is near zero, since in a metal so small a one may be mostly the k-mesh's noise."]}, "run_times": {"this_property": ["r²SCAN single point with electric field gradients (10 atoms, 2,888 k-points): 19 s on 16 vCPUs (AMD EPYC).", "r²SCAN single point with electric field gradients (10 atoms, 1,350 k-points): 35 s on 4 vCPUs (AMD EPYC).", "r²SCAN single point (10 atoms, 676 k-points): 27 s on 4 vCPUs (AMD EPYC).", "Together these used 9.2 vCPU-minutes."]}}